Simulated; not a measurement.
{"formula": "Ca4H6O", "space_group": "P4_2/nmc", "property": "relaxed structure and formation energy", "method": {"name": "r²SCAN", "program": "dft", "known_error": "On compounds other than oxides and halides in our tests, it missed measured formation enthalpies by 0.06 eV per atom and volumes by 1.6% on average. Its competing phases and elements may have used any of our builds. Put on one zero, their energies agreed within 0.13 meV per atom in nine of ten, but about one magnetic run in fifty ended in another state."}, "notes": ["A learned potential took the relaxation's first steps, and DFT finished it. No distortion of lower symmetry was looked for, except any that an order of spins or orbitals brings, so the crystal may be unstable against one.", "The hull is built from a list of measured and predicted phases of these elements, in the same method. Most of those were relaxed by a learned potential and then loosely by DFT, which in a few left the potential's cell as it was.", "The formation energy leaves out zero-point energy, which matters with so much hydrogen.", "A label such as H1 counts that element's sites, in the structure's order.", "The formation energy is relative to fcc Ca, O₂ molecules and H₂ molecules.", "Our list of phases has no other structure of this formula, so none was compared.", "The gap in r²SCAN is typically 20 to 30% too narrow, by our tests."], "structure": {"origin_choice": 2, "cell": {"a": 7.592, "c": 5.465}, "sites": [["Ca", "8g", 0.25, 0.005, 0.0494], ["O", "2a", 0.75, 0.25, 0.75], ["H", "4d", 0.25, 0.25, 0.3033], ["H", "8f", 0.5338, 0.4662, 0.25]], "relaxed_in": "r²SCAN", "before_relaxation": {"source": "a calculated one from the Alexandria database", "space_group": "P4_2/nmc", "origin_choice": 2, "cell": {"a": 7.625, "c": 5.483}, "sites": [["Ca", "8g", 0.25, 0.0052, 0.0482], ["O", "2a", 0.75, 0.25, 0.75], ["H", "4d", 0.25, 0.25, 0.3004], ["H", "8f", 0.5334, 0.4666, 0.25]]}}, "values": {"formation_energy_eV_per_atom": -1.103, "energy_above_hull_meV_per_atom": 33, "cohesive_energy_eV_per_atom": 3.39, "band_gap_eV": 3.56, "gap_is_direct": true, "least_direct_gap_eV": 3.56, "density_g_per_cm3": 1.92, "volume_Å3_per_atom": 14.32, "magnetic_order": "none", "dimensions_of_bonding": 3, "is_polar": false, "nearest_neighbours_Å": {"Ca–O": 2.22, "Ca–H": 2.3}, "neighbours": {"Ca": "1 O at 2.22 Å and 6 H at 2.30 to 2.43 Å", "O": "4 Ca at 2.22 Å", "H1": "4 Ca (2 at 2.30 and 2 at 2.32 Å)", "H2": "4 Ca (2 at 2.34 and 2 at 2.43 Å)"}, "shortest_distances_of_other_pairs_Å": {"Ca–Ca": 3.51}, "lowest_mixture_of_other_formulas": [{"formula": "CaH2", "space_group": "Pnma", "share_of_atoms": 0.818, "formation_energy_eV_per_atom": -0.673, "structure_is_from": "the Materials Project"}, {"formula": "CaO", "space_group": "Fm-3m", "share_of_atoms": 0.182, "formation_energy_eV_per_atom": -3.219, "structure_is_from": "the Materials Project"}], "energy_above_that_mixture_meV_per_atom": 33}, "notes_on_the_results": {"notes": ["Through its 1 O and 6 H, Ca shares edges with 9 Ca, and corners with 3 Ca.", "The relaxed crystal is itself among the listed phases, one from Alexandria.", "No moments survive from a start with parallel spins.", "The band gap is direct, at Γ. The valence bands are as high at M, to within 0.01 eV."]}, "run_times": {"relaxation_and_ground_state": ["The learned potential PET-MAD, first guess at the structure, which DFT may not use (22 atoms): 13 s on 4 vCPUs (AMD EPYC).", "r²SCAN single point, 2 runs (22 atoms): 7 s (45 k-points, spin-polarised) and 16 s (175 k-points) on 4 vCPUs (Intel Xeon 6975P-C).", "r²SCAN relaxation (22 atoms, 45 k-points, 4 steps): 40 s on 4 vCPUs (AMD EPYC 7R43).", "r²SCAN single point with band energies (22 atoms, 45 k-points, bands at 39 k-points): 8 s on 16 vCPUs (Intel Xeon).", "r²SCAN single point with band energies (22 atoms, 45 k-points, bands at 13 k-points): 7 s on 4 vCPUs (Intel Xeon).", "Together these used 7.7 vCPU-minutes."]}}